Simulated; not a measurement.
{"material": "amorphous N₂₈Ti₂₈Mg₂₃Cu₂₁", "family": "amorphous metals", "design": {"base": "Ti", "second": "N", "second_percent": 28, "third": "Mg", "third_percent": 23, "fourth": "Cu", "fourth_percent": 21}, "nominal_atomic_percent": {"Cu": 21.0, "Mg": 23.0, "N": 28.0, "Ti": 28.0}, "method": "One cell of this glass, which learned potentials quenched from the melt and DFT then relaxed. One cell's values scatter about the glass's. Where there is nitrogen, springs keep its atoms from pairing while a cell is hot, so a real melt might lose that nitrogen as gas. So fast a quench leaves more disorder than a real glass has, and the composition may really crystallise or unmix. VASP then calculated the cells in r²SCAN at one k-point, without spin. A cell counts as relaxed if no force is over 0.15 eV/Å. A learned potential proposes how the ions follow a strain, and directions in which it slides are pinned. That can leave one cell's modulus a fifth too high. The moduli are Voigt's averages, an upper bound. Neighbours are counted within the mean of their solid-angle shells (but within 0.4 Å of the sum of their covalent radii for a pair with N), and their means are over the atoms. The mean bond length averages each kind of bond's median. The formation energy is from the elements' crystals and molecules, whose runs had their own cutoff and k-meshes, with no correction.", "check_against_measurements": {"summary": "Against measurements on amorphous metals, this method's mean error, and its root-mean-square error in a change, were: density 3% high and 9% (31 cases); Young's modulus 9% low and 17% (58 cases, and 2 with no value). Over amorphous materials of all sorts, they were 1% high and 2% for 50 bond lengths, and 1% high and 13% for 53 coordination numbers. No formation energy or thermal conductivity was compared. Magnetisations were compared almost only for alloys rich in Fe, Co and Ni. The spins start parallel, so a dilute alloy can keep a moment here and really be no ferromagnet, as Co₄₅Y₅₅ did, with 0.12 T.", "properties": {"density": {"bar": "missed, with an error in a change of 9%, against a bar of 5.5% and 80% for predicting no change", "least_change_taken_as_resolved": "10%"}, "Young's modulus": {"bar": "missed, with an error in a change of 17% (20% among films), against a bar of 11% and 81% for predicting no change", "least_change_taken_as_resolved": "22%"}}}, "caution": "Some of these results are doubtful; see the notes after them.", "atoms_in_the_cell": {"Cu": 21, "Mg": 23, "N": 29, "Ti": 28}, "density_g_per_cm3": 4.545, "youngs_modulus_gpa": null, "mean_coordination": 10.059, "mean_bond_length_angstrom": 2.615, "formation_energy_ev_per_atom": -0.792, "bulk_modulus_gpa": null, "shear_modulus_gpa": null, "failures": [], "structure_from_the_learned_potential": {"cubic_cell_side_angstrom": 11.036, "positions_angstrom": {"Cu": [[0.665, 1.162, 5.946], [3.564, 2.325, 9.731], [4.139, 0.029, 6.062], [6.388, 1.654, 10.027], [2.157, 10.367, 7.183], [9.061, 0.921, 6.41], [2.941, 8.367, 5.821], [2.049, 0.345, 9.391], [3.579, 2.06, 4.809], [5.86, 4.568, 6.327], [2.283, 10.449, 4.514], [4.434, 0.373, 8.547], [1.625, 3.494, 5.103], [5.755, 10.163, 10.188], [10.978, 0.162, 10.693], [3.679, 4.402, 5.579], [1.765, 1.672, 0.517], [4.752, 9.532, 1.182], [0.001, 0.056, 3.854], [4.22, 6.322, 7.202], [6.289, 10.357, 5.331]], "Mg": [[7.007, 1.564, 1.799], [10.498, 10.672, 8.117], [2.83, 2.182, 7.263], [7.11, 10.973, 7.955], [4.236, 0.937, 0.586], [3.002, 8.848, 9.989], [5.086, 6.541, 4.901], [5.348, 3.842, 8.612], [0.788, 2.778, 9.523], [1.609, 1.966, 3.1], [4.914, 8.92, 7.573], [5.016, 3.559, 3.228], [1.562, 10.189, 1.705], [0.097, 3.789, 7.014], [4.676, 0.202, 3.412], [7.797, 4.987, 4.92], [0.889, 8.094, 7.877], [6.283, 2.017, 5.835], [2.509, 5.045, 3.018], [6.665, 9.045, 2.939], [0.188, 9.106, 5.443], [2.229, 5.885, 8.872], [8.271, 10.794, 10.856]], "N": [[0.596, 5.9, 7.491], [4.067, 4.57, 1.627], [9.412, 4.67, 0.333], [10.66, 3.145, 2.863], [7.263, 3.636, 9.612], [5.407, 7.268, 3.016], [1.101, 7.652, 9.81], [1.163, 4.815, 10.404], [8.691, 5.955, 8.176], [9.226, 7.237, 10.492], [8.436, 10.976, 1.98], [10.009, 8.585, 7.19], [6.233, 6.134, 0.416], [2.698, 7.226, 2.266], [0.149, 8.25, 1.4], [0.552, 5.686, 2.145], [6.718, 3.96, 2.144], [9.57, 4.346, 5.763], [8.352, 2.148, 3.43], [6.793, 7.446, 9.269], [6.979, 8.964, 7.217], [3.358, 6.435, 10.629], [10.98, 6.916, 4.839], [8.2, 7.888, 2.073], [8.824, 5.557, 3.133], [10.731, 2.093, 0.167], [9.295, 9.42, 4.191], [10.035, 3.535, 8.755], [8.079, 7.061, 5.57]], "Ti": [[0.862, 7.451, 3.092], [1.596, 6.146, 5.868], [8.37, 4.021, 7.808], [0.204, 3.983, 1.099], [6.971, 6.165, 2.308], [9.831, 6.338, 6.495], [9.598, 9.42, 2.209], [9.724, 6.499, 1.332], [9.813, 2.631, 4.665], [10.459, 5.557, 9.583], [5.947, 4.088, 0.423], [1.529, 6.686, 0.548], [8.459, 9.004, 6.052], [8.66, 8.082, 8.716], [8.649, 3.833, 2.222], [7.777, 5.681, 10.033], [6.967, 6.832, 7.287], [10.721, 8.615, 10.619], [10.681, 5.014, 3.878], [8.367, 0.221, 3.974], [3.79, 8.358, 3.309], [9.034, 3.009, 10.402], [9.956, 1.451, 1.866], [5.096, 6.574, 9.717], [9.129, 7.37, 3.952], [4.359, 6.504, 1.336], [7.297, 7.93, 0.175], [2.984, 4.303, 0.055]]}}, "structure_relaxed_by_dft": {"cubic_cell_side_angstrom": 10.997, "positions_angstrom": {"Cu": [[0.82, 1.212, 5.845], [3.592, 2.331, 9.712], [4.143, 10.967, 6.071], [6.305, 1.651, 10.02], [2.133, 10.382, 7.166], [8.81, 0.965, 6.377], [2.958, 8.344, 5.908], [2.054, 0.398, 9.359], [3.477, 1.975, 4.808], [5.883, 4.534, 6.329], [2.271, 10.462, 4.545], [4.463, 0.346, 8.548], [1.616, 3.521, 5.049], [5.722, 10.097, 10.257], [10.908, 0.166, 10.65], [3.715, 4.354, 5.564], [1.746, 1.709, 0.532], [4.494, 9.443, 1.16], [10.982, 0.049, 3.831], [4.19, 6.319, 7.15], [6.284, 10.406, 5.254]], "Mg": [[6.939, 1.53, 1.823], [10.473, 10.713, 8.004], [2.895, 2.156, 7.258], [7.086, 10.877, 8.011], [4.196, 0.96, 0.614], [2.999, 8.924, 9.877], [5.236, 6.57, 4.922], [5.357, 3.825, 8.603], [0.804, 2.744, 9.462], [1.54, 1.964, 3.086], [4.973, 8.883, 7.578], [5.007, 3.525, 3.286], [1.6, 10.203, 1.729], [0.139, 3.747, 6.951], [4.595, 0.222, 3.401], [7.751, 4.953, 4.841], [0.914, 8.081, 7.854], [6.074, 1.979, 5.991], [2.492, 5.004, 3.037], [6.599, 9.143, 2.749], [0.212, 9.032, 5.4], [2.229, 5.902, 8.862], [8.262, 10.754, 10.814]], "N": [[0.584, 5.866, 7.494], [4.041, 4.571, 1.678], [9.379, 4.636, 0.303], [10.619, 3.129, 2.794], [7.166, 3.579, 9.759], [5.394, 7.276, 3.013], [1.193, 7.728, 9.801], [1.156, 4.794, 10.338], [8.667, 5.89, 8.135], [9.255, 7.155, 10.404], [8.317, 10.88, 1.99], [10.009, 8.575, 7.159], [6.184, 6.118, 0.407], [2.681, 7.182, 2.307], [0.138, 8.185, 1.376], [0.569, 5.655, 2.111], [6.687, 3.984, 2.154], [9.489, 4.324, 5.772], [8.346, 2.127, 3.313], [6.81, 7.331, 9.255], [7.048, 8.892, 7.31], [3.337, 6.387, 10.635], [10.939, 6.893, 4.808], [8.15, 7.877, 2.046], [8.797, 5.544, 3.099], [10.727, 2.118, 0.161], [9.338, 9.406, 4.201], [9.998, 3.503, 8.684], [8.015, 7.07, 5.525]], "Ti": [[0.847, 7.397, 3.078], [1.619, 6.104, 5.864], [8.418, 4.012, 7.542], [0.19, 3.971, 1.027], [6.942, 6.152, 2.283], [9.829, 6.339, 6.474], [9.577, 9.404, 2.17], [9.695, 6.475, 1.307], [9.798, 2.563, 4.61], [10.398, 5.464, 9.473], [5.856, 4.073, 0.45], [1.551, 6.719, 0.541], [8.416, 8.997, 6.035], [8.678, 8.027, 8.663], [8.618, 3.807, 2.17], [7.768, 5.579, 10.056], [6.967, 6.8, 7.307], [10.676, 8.611, 10.56], [10.641, 4.97, 3.854], [8.358, 0.224, 3.979], [3.74, 8.334, 3.395], [8.981, 2.944, 10.297], [9.867, 1.42, 1.816], [5.053, 6.558, 9.692], [9.081, 7.374, 3.919], [4.327, 6.493, 1.366], [7.309, 7.895, 0.106], [2.972, 4.258, 0.083]]}}, "notes_on_the_results": {"known_limit": "A later test found that the cells of amorphous N₂₈Ti₂₈Mg₂₃Cu₂₁ have partly unmixed. On average, Cu is 39% of the atoms in a cell's richer half and 7% in the other, where a random mix would give about 28% and 14%. The means over the cells may therefore depend on their size, and needn't be a uniform film's. The mean bond length averages each kind of bond's median length, by their numbers. So it isn't a true mean, and can't show a tail of long bonds.", "why_null": "Values of youngs_modulus_gpa, bulk_modulus_gpa and shear_modulus_gpa that aren't known to be sound are left out."}, "run_times": ["melt and quench on the learned potential PET-MAD-S 1.6 (with VASP's single points, to correct its pressure), 6 runs (99 to 101 atoms): 8,061 to 14,189 s each on 4 vCPUs (AMD EPYC).", "r²SCAN relaxation in VASP, 6 runs (99 to 101 atoms): 975 to 8,778 s each on 16 vCPUs (AMD EPYC, Intel Xeon).", "r²SCAN elastic constants in VASP, 5 runs (99 to 101 atoms): 1,653 to 2,976 s each on 16 vCPUs (AMD EPYC, Intel Xeon).", "r²SCAN elastic constants in VASP, with no result: 1,446 s on 16 vCPUs (AMD EPYC)."]}